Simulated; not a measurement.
{"formula": "Ti12In3Ga", "space_group": "P4/mmm", "property": "a calculation that gave no result", "of": {"calculation": "magnetocrystalline anisotropy", "settings": {"functional": "r2SCAN", "self-consistent": false}}, "method": {"name": "magnetocrystalline anisotropy, for the crystal as relaxed in r²SCAN", "program": "dft"}, "notes": ["The remaining notes are on the crystal's structure and ground state.", "r²SCAN can give a metal moments that are too large, or that the real one lacks, and can choose the wrong order."], "structure": {"cell": {"a": 4.18, "c": 16.681}, "sites": [["Ti", "1a", 0, 0, 0], ["Ti", "1b", 0, 0, 0.5], ["Ti", "2g", 0, 0, 0.2568], ["Ti", "4i", 0, 0.5, 0.1279], ["Ti", "4i", 0, 0.5, 0.3829], ["In", "1c", 0.5, 0.5, 0], ["In", "2h", 0.5, 0.5, 0.2551], ["Ga", "1d", 0.5, 0.5, 0.5]], "relaxed_in": "r²SCAN", "starting_structure": "a calculated one from the Alexandria database"}, "ground_state": {"method": "r²SCAN", "program": "dft", "energy_above_hull_meV_per_atom": 12, "magnetic_order": "ferromagnetic"}, "notes_on_the_results": {"notes": ["The anisotropy is not settled, since the spins' response to spin–orbit coupling could not be solved."]}, "run_times": {"this_calculation": ["r²SCAN single point with force-theorem magnetic anisotropy (16 atoms, 243 k-points, spin-polarised): 3.2 min on 16 vCPUs (AMD EPYC).", "pymatgen, Ewald sums of magnetic dipoles: 2 s on 4 vCPUs (Intel Xeon).", "r²SCAN single point with force-theorem magnetic anisotropy, stopped by an error (16 atoms, 243 k-points, 1,944-point k-mesh for the non-self-consistent bands, spin-polarised): 4.2 min on 16 vCPUs (Intel Xeon).", "Together these used 2.0 vCPU-hours."]}}